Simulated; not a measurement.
{"formula": "MnRhSe2", "space_group": "Pmm2", "property": "relaxed structure and formation energy", "method": {"name": "r²SCAN+rVV10", "program": "dft", "known_error": "On layered crystals in our tests, it missed measured formation enthalpies by 0.08 eV per atom and volumes by 1.9% on average. Its competing phases and elements may have used any of our builds. Put on one zero, their energies agreed within 0.13 meV per atom in nine of ten, but about one magnetic run in fifty ended in another state."}, "notes": ["A learned potential took the relaxation's first steps, and DFT finished it. No distortion of lower symmetry was looked for, except any that an order of spins or orbitals brings, so the crystal may be unstable against one.", "The hull is built from a list of measured and predicted phases of these elements, in the same method. Most of those were relaxed by a learned potential and then loosely by DFT, which in a few left the potential's cell as it was.", "In our tests the cohesive energies of 22 transition metals missed by 0.4 eV per atom on average, and a compound carries its elements' errors in proportion.", "The states at the Fermi level are averaged over about 0.1 eV.", "A label such as Se1 counts that element's sites, in the structure's order.", "The formation energy is relative to antiferromagnetic δ-Mn (lower in r²SCAN+rVV10 than its usual form), fcc Rh and trigonal Se.", "Our list of phases has no other structure of this formula, so none was compared.", "Without a U, r²SCAN+rVV10 can turn an insulating sulfide or selenide with moments into a metal, as r²SCAN did GaV₄S₈ in our tests, though most such metals had no gap in HSE06 either.", "r²SCAN+rVV10 can give a metal moments that are too large, or that the real one lacks, and can choose the wrong order."], "structure": {"cell": {"a": 3.805, "b": 3.963, "c": 5.451}, "sites": [["Mn", "1a", 0, 0, 0], ["Rh", "1d", 0.5, 0.5, 0.0181], ["Se", "1b", 0, 0.5, 0.7356], ["Se", "1c", 0.5, 0, 0.2898]], "relaxed_in": "r²SCAN+rVV10", "before_relaxation": {"source": "a calculated one from the Alexandria database", "space_group": "Pm", "cell": {"a": 3.838, "b": 3.837, "c": 5.814, "beta": 91.02}, "sites": [["Mn", "1a", 0, 0, 0], ["Rh", "1b", 0.4979, 0.5, 0.9999], ["Se", "1a", 0.5093, 0, 0.2683], ["Se", "1b", 0.9898, 0.5, 0.7316]]}}, "values": {"formation_energy_eV_per_atom": -0.439, "energy_above_hull_meV_per_atom": 244, "cohesive_energy_eV_per_atom": 4.11, "band_gap_eV": 0.0, "states_at_fermi_level_per_eV_per_atom": 0.74, "unenhanced_sommerfeld_coefficient_mJ_per_K2_per_mol_of_atoms": 1.75, "density_g_per_cm3": 6.38, "volume_Å3_per_atom": 20.55, "magnetic_order": "antiferromagnetic", "kind_of_order_is_decided_in_this_method": true, "net_moment_μB_per_formula_unit": 0.0, "dimensions_of_bonding": 2, "is_polar": true, "nearest_neighbours_Å": {"Mn–Se": 2.45, "Rh–Se": 2.45}, "neighbours": {"Mn": "4 Se (2 at 2.45 and 2 at 2.47 Å) and 4 Rh at 2.75 Å [MnSe₄ tetrahedron, angles 101 to 112°]", "Rh": "4 Se (2 at 2.45 and 2 at 2.47 Å) and 4 Mn at 2.75 Å [RhSe₄ tetrahedron, angles 102 to 112°]", "Se1": "2 Rh at 2.45 Å and 2 Mn at 2.45 Å", "Se2": "2 Mn at 2.47 Å and 2 Rh at 2.47 Å"}, "shortest_distances_of_other_pairs_Å": {"Mn–Mn": 3.8, "Rh–Rh": 3.8}, "lowest_mixture_of_other_formulas": [{"formula": "MnSe", "space_group": "P6_3/mmc", "share_of_atoms": 0.5, "formation_energy_eV_per_atom": -0.93, "structure_is_from": "the Materials Project"}, {"formula": "Rh2Se3", "space_group": "Pbcn", "share_of_atoms": 0.417, "formation_energy_eV_per_atom": -0.523, "structure_is_from": "the Materials Project"}, {"formula": "Rh", "share_of_atoms": 0.083}], "energy_above_that_mixture_meV_per_atom": 244}, "notes_on_the_results": {"notes": ["The crystal's relaxation began in space group Pm with 4 atoms in the primitive cell, and ended within 0.03 Å of the higher symmetry of space group Pmm2.", "Through its 4 Se, Mn shares edges with 4 Rh, and corners with 4 Mn (Mn–Se–Mn 101 to 108°). Through its 4 Se, Rh shares edges with 4 Mn, and corners with 4 Rh (Rh–Se–Rh 102 to 106°).", "The strongest bonds, judged by their lengths, form layers, and the shortest contact between those is Se–Se at 3.67 Å."]}, "run_times": {"relaxation_and_ground_state": ["The learned potential PET-OMat, first guess at the structure, which DFT may not use (4 atoms): 10 s on 4 vCPUs (Intel Xeon).", "r²SCAN+rVV10 single point, 7 runs (4 atoms, spin-polarised): from 28 s (100 k-points) to 51 s (420 k-points, light settings) on 4 vCPUs (AMD EPYC), summing to 4.8 min.", "r²SCAN+rVV10 relaxation, 11 runs (spin-polarised): from 10 s (4 atoms, 480 k-points, 2 steps) to 2.6 min (8 atoms, 1,440 k-points, 6 steps) on 16 vCPUs (AMD EPYC), summing to 12 min.", "r²SCAN+rVV10 single point, 13 runs (spin-polarised, light settings): from 13 s (4 atoms, 400 k-points) to 26 s (8 atoms, 210 k-points) on 4 vCPUs (AMD EPYC), summing to 4.5 min.", "r²SCAN+rVV10 single point, 10 runs (spin-polarised, light settings): from 8 s (8 atoms, 196 k-points) to 27 s (16 atoms, 108 k-points) on 16 vCPUs (AMD EPYC), summing to 2.2 min.", "r²SCAN+rVV10 single point with band energies (8 atoms, 1,440 k-points, bands at 250 k-points, spin-polarised): 52 s on 16 vCPUs (AMD EPYC).", "Together these used 4.5 vCPU-hours."]}}